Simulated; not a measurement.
{"formula": "Ag2MgInSe4", "space_group": "I-4", "property": "optical response and colour of a metal", "method": {"name": "r²SCAN+rVV10", "program": "dft", "known_error": "In our tests on 21 metals, its reflectance near 633 nm missed the measured one by 4 percentage points in the median, but by 19 to 28 in copper, TiN and AuAl₂, and in an earlier test by 38 in VN."}, "notes": ["The spectrum is that of independent particles, without local fields or spin–orbit coupling. The free electrons' damping isn't calculated, but taken as 0.1 eV. The transitions between bands are smeared by 0.1 eV, and their lifetimes, which would smooth peaks and dips, are left out.", "A reflectance is a flat surface's at normal incidence, and the colour is that of its mirror reflection in daylight. They and ε are means over polarisations. The film is free-standing and has that mean ε, and the sunlight is AM1.5G. The sphere is far smaller than the wavelength, and a value for a range is a mean over photon energy.", "r²SCAN+rVV10 puts the filled d bands of Ag too high, so any transitions from them begin too low, in a true metal by some tenths of an eV.", "The lowest plasmon is taken as the first energy at which ε₁ rises through zero with an ε₂ under 2, or under 5 if that zero is sharp. The strongest peak of energy loss can lie far higher. Over 8 eV ε₁ often grazes zero, so the plasmon can be many eV wide, and another zero could have counted. Its energy hasn't been tested against measurement."], "structure": {"cell": {"a": 6.064, "c": 11.62}, "sites": [["Ag", "2a", 0, 0, 0], ["Ag", "2c", 0, 0.5, 0.25], ["Mg", "2b", 0, 0, 0.5], ["In", "2d", 0, 0.5, 0.75], ["Se", "8g", 0.2462, 0.2485, 0.6235]], "relaxed_in": "r²SCAN+rVV10", "starting_structure": "a calculated one from the Alexandria database"}, "values": {"unscreened_plasma_energy_of_free_electrons_eV": 2.06, "polarisation_of_plasmon_and_onset": "none, as they are those of the mean ε", "lowest_plasmon_eV": 14.05, "interband_onset_eV": null, "reflectance_percent": {"450 nm": 23, "550 nm": 15, "633 nm": 13, "650 nm": 12}, "permittivity_at_633_nm": {"ε1": 4.4, "ε2": 0.7}, "interband_ε2": {"0.5 eV": 10, "0.75 eV": 7.0, "1 eV": 5.3, "1.25 eV": 2.2, "1.5 eV": 0.98, "2 eV": 0.73, "3 eV": 3.8, "5 eV": 6.7}, "colour_CIELAB": {"L*": 46, "a*": 2, "b*": -14, "C*": 14}, "sunlight_absorbed_by_an_opaque_piece_percent": 77, "daylight_through_a_10_nm_film_percent": 86, "width_of_hyperbolic_range_eV": 0.0, "absorption_of_a_small_sphere_in_water_um2_per_um3": {"400 to 700 nm": 4.6, "700 to 1350 nm": 13}, "mean_interband_ε2_from_800_to_2500_nm": 4.7}, "ground_state": {"method": "r²SCAN+rVV10", "program": "dft", "energy_above_hull_meV_per_atom": 92, "magnetic_order": "none"}, "notes_on_the_results": {"notes": ["The free electrons' plasma energy is 2.06 eV (2.0 across c and 2.1 along c). The mean ε₁ first rises through zero at 1.27 eV, but with an ε₂ of 2.3 that is too damped to count as a plasmon. With such a loss a zero counts only if its width is under a fifth of its energy, and this one's width is 0.50 eV. The lowest zero that is sharp, or has little loss, is the plasmon at 14.05 eV. By axis, the lowest plasmons are: none under 8 eV (a zero at 1.26 eV is too damped) across c and 1.29 eV along c.", "Up to 8 eV, the mean ε₂ of the transitions between bands has local peaks of 3.8 at 3.0 eV, 7.2 at 5.2 eV and 7.3 at 6.3 eV. It is already over 1 at 0.3 eV, the lowest energy that is looked at, so no onset is given. But it falls under 1 higher up. Counting only energies below 5 eV, it stays there longest from 1.50 eV, and that stretch ends at 2.61 eV. A clear window, in which it stays under 1 just above the plasmon, is looked for only where the plasmon lies under 5 eV.", "Between 0.5 and 5 eV, a small sphere of it in water absorbs with its most prominent peak at 1.14 eV, where its cross-section for each volume is 28 μm² per μm³ and ε is −2.4 + 2.5i for the polarisation that absorbs most. The sphere's plasmon needs ε₁ near −3.5 and a small ε₂.", "From 7.31 eV to 7.57 eV, ε₁ is negative for one polarisation and positive for another, and that is the widest of several such stretches. But to count as hyperbolic it has to be larger in size than ε₂ in both, and no such range is 0.05 eV wide. Within that stretch it comes nearest at 7.48 eV, where ε is 0.12 + 5.7i across c and −0.18 + 6.0i along c."]}, "run_times": {"this_property": ["r²SCAN+rVV10 single point with independent-particle optics (8 atoms, 300 k-points, 150-point k-mesh for the optics, 122 bands, k·p interpolation between the k-points): 71 s on 4 vCPUs (AMD EPYC)."]}}